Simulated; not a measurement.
{"material": "amorphous SiO₂/largely crystalline HfO₂ with an oxide layer of 50% Be and 50% Ra", "family": "dipole layers between amorphous silica and largely crystalline hafnia", "design": {"dopant": "Ra", "codopant": "Be", "share": 50}, "added_cations_1e14_per_cm2": {"Be": 3.63, "Ra": 3.63}, "method": "Learned potentials made this structure. NEP89 quenched the two films, and PET-MAD relaxed them, and then, with every mass set to 25 u, melted the middle of the stack at 5000 K, held it at 3200 K for 4.5 ps, cooled it to 1400 K in 9 ps and then to 100 K, and relaxed it. r²SCAN at 500 eV (PAW, Γ point, dipole correction) then relaxed it for up to 12 steps, towards 0.12 eV/Å. Atoms tagged 0 stayed where the potentials put them, and those tagged 2 moved as one body. The undoped stacks' and crystalline oxides' values were calculated beforehand in the DFT code, with the same PAW files. A threshold shift is the vacuum step of a blank, which is the same stack with a layer of HfO₂, less this stack's.", "check_against_measurements": "This method missed its check: for six elements, differences between mean shifts were 0.32 V off, where 0.25 was allowed and predicting no change gives 0.44. That supports a large change's direction, and not its size. The other quantities are unchecked. No measured shift was compared for Be. No measured shift was compared for Ra.", "limits": "There is no silicon channel, gate metal or fixed charge, and the layer was put at the interface by hand. The potentials have no explicit long-range electrostatics. PET-MAD's energies favour large dipoles more than r²SCAN's do, so it probably exaggerates differences between layers. The slab's free faces can set its gap. The melt's height is fixed by an assumed volume for each oxide, which the added thickness mostly repeats.", "note": "This is one small glass. Its step scatters from glass to glass by 0.6 to 1.2 V, depending on the layer, so only the mean of many is a prediction. A state's shares are as the DFT code divides it among the atoms, and another division would give other shares.", "zero_of_the_shifts": "The blank only adds HfO₂ to HfO₂, which should shift nothing, yet its vacuum step lies 0.26 ± 0.05 V from that of the stack with no layer, for an unknown cause. So the zero of these shifts is unsure by about that much, and those from the blank were mostly more negative than the measured ones.", "threshold_shift_of_all_cells_V": {"mean": -0.628, "standard_error": 0.077, "cells": 128, "mean_from_the_stack_with_no_layer": -0.363}, "r2SCAN": {"vacuum_step_hafnia_less_silica_eV": 0.308, "slab_gap_eV": 3.799, "highest_filled_state_shares": {"O": 0.95, "Si": 0.0, "Hf": 0.04, "Ra": 0.0, "Be": 0.0}, "lowest_empty_state_shares": {"O": 0.54, "Si": 0.11, "Hf": 0.27, "Ra": 0.04, "Be": 0.03}, "threshold_shift_V": -1.984, "largest_force_left_eV_per_angstrom": 0.084, "dopants": {"Be": {"effective_coordination_number": 2.94, "oxygen_bond_angstrom": 1.542, "share_of_its_oxygens_on_Si": 0.17, "share_of_its_oxygens_on_Hf": 0.83}, "Ra": {"effective_coordination_number": 5.84, "oxygen_bond_angstrom": 2.808, "share_of_its_oxygens_on_Si": 0.1, "share_of_its_oxygens_on_Hf": 0.95}}, "Si_O_Si_bridges": 45, "oxygens_on_one_Si": 6, "O_O_bonds": 0}, "structure_from_the_learned_potentials": {"cell_angstrom": [10.5, 10.5, 29.0], "elements": "O O O O Si O O Si Si Si O O Si O O O O Si Si O O O O O Si Si O Si O O O O O Si Si Si O Si Si Si Si O O O O O O Si O O O O O O O O O O Si Si Si O O Si O O Si O O O Si O O O Hf O O Hf O O O Hf O O Hf O Hf Hf O O O O Hf Hf Hf O O O Hf Hf O O O O O O O Hf Hf Hf Hf O O Hf Hf O O O O Hf O O Hf Hf O Hf O Hf O O O Hf O O O O O O Hf O O O O O Ra Ra O Be Be O O Be O O Ra O Be O Ra O", "tags": "0100101111100111011011101001101010000000011100100110101000010000011011102121121212222122211211122112222222111111122211111211211212121212222212111111111111111111", "positions_angstrom": [[6.782, 2.084, 7.505], [9.983, 7.89, 10.435], [2.41, 1.189, 8.302], [6.141, 0.869, 5.265], [0.776, 7.136, 11.136], [6.708, 7.78, 6.533], [5.074, 8.956, 10.055], [10.321, 0.699, 11.523], [10.0, 4.925, 9.711], [5.149, 10.421, 10.742], [10.456, 4.562, 12.924], [4.824, 8.987, 5.386], [7.979, 6.825, 6.952], [1.79, 3.284, 11.458], [4.933, 6.228, 9.67], [0.672, 5.632, 10.606], [10.348, 5.186, 8.187], [2.369, 0.389, 9.71], [8.547, 7.256, 9.854], [9.706, 1.882, 7.907], [1.183, 0.826, 10.685], [0.522, 7.504, 12.753], [8.615, 5.652, 10.09], [5.014, 4.557, 7.702], [3.324, 3.688, 11.645], [10.426, 5.354, 6.571], [1.465, 5.712, 6.12], [0.241, 3.41, 11.825], [2.173, 9.338, 9.306], [2.702, 5.34, 8.397], [9.945, 3.472, 10.399], [10.083, 3.88, 6.015], [10.23, 2.008, 12.499], [9.359, 0.531, 8.742], [7.016, 2.098, 5.892], [4.957, 0.007, 5.993], [5.346, 5.989, 5.443], [6.513, 0.741, 8.362], [1.21, 9.049, 8.025], [5.143, 7.518, 6.053], [9.977, 2.309, 6.361], [7.164, 7.639, 10.595], [10.313, 9.944, 12.536], [2.443, 9.588, 12.734], [9.336, 6.486, 6.076], [7.905, 10.429, 8.38], [3.65, 0.626, 10.666], [2.366, 6.455, 7.27], [0.948, 1.643, 6.026], [5.332, 10.428, 12.336], [3.384, 5.151, 12.292], [7.331, 5.355, 7.141], [4.922, 7.29, 12.044], [8.602, 1.874, 5.552], [4.018, 3.754, 10.165], [1.222, 7.476, 7.816], [6.362, 3.542, 5.492], [3.753, 7.246, 6.916], [2.174, 0.802, 6.706], [5.532, 7.471, 10.54], [5.979, 4.816, 6.422], [10.334, 9.829, 8.301], [5.356, 10.391, 7.591], [4.13, 4.898, 9.018], [1.809, 9.721, 6.678], [6.082, 0.939, 9.904], [3.426, 6.776, 12.35], [3.577, 0.885, 5.886], [9.217, 0.691, 10.36], [2.865, 7.048, 13.838], [1.009, 9.048, 13.199], [8.545, 7.534, 8.271], [7.644, 5.598, 21.908], [10.359, 0.779, 15.908], [2.392, 6.718, 22.205], [9.366, 6.934, 20.004], [0.483, 8.556, 17.848], [9.394, 1.466, 22.206], [7.591, 6.927, 17.698], [7.642, 8.125, 21.716], [0.966, 9.146, 14.806], [4.142, 4.134, 23.305], [4.134, 2.877, 21.722], [5.892, 8.09, 23.668], [2.392, 1.469, 22.206], [4.492, 0.619, 17.83], [5.894, 6.716, 22.2], [4.142, 9.383, 23.303], [2.395, 5.284, 23.735], [0.602, 3.263, 17.063], [9.716, 6.058, 14.762], [0.639, 8.124, 21.719], [7.442, 7.784, 19.405], [6.727, 0.204, 18.291], [4.148, 2.441, 18.959], [5.896, 5.282, 23.729], [0.64, 2.875, 21.724], [1.596, 6.23, 16.2], [4.234, 5.533, 19.593], [5.893, 1.466, 22.205], [9.393, 2.839, 23.677], [2.39, 8.091, 23.674], [5.892, 0.03, 23.732], [2.394, 0.032, 23.733], [4.142, 0.352, 21.913], [7.642, 2.874, 21.721], [5.882, 6.601, 20.109], [0.259, 2.612, 15.26], [7.64, 2.953, 19.643], [1.971, 4.695, 17.571], [1.192, 5.897, 14.358], [5.726, 9.095, 19.253], [5.101, 4.235, 14.976], [0.642, 9.38, 23.304], [7.643, 9.379, 23.302], [9.393, 0.029, 23.733], [1.874, 4.0, 14.744], [4.45, 1.029, 14.996], [0.57, 5.738, 18.63], [4.064, 9.936, 19.967], [9.084, 1.653, 20.091], [7.643, 0.35, 21.915], [3.705, 3.051, 15.07], [3.647, 0.619, 13.17], [9.392, 8.088, 23.671], [0.881, 7.62, 19.497], [5.567, 3.91, 19.224], [7.644, 4.132, 23.301], [5.777, 1.313, 20.009], [9.392, 5.282, 23.731], [7.354, 2.07, 17.864], [0.643, 4.131, 23.308], [2.869, 1.206, 19.98], [5.892, 2.842, 23.673], [8.647, 4.458, 19.032], [0.643, 0.348, 21.914], [0.645, 5.596, 21.915], [2.391, 2.841, 23.678], [9.395, 6.715, 22.202], [4.134, 8.126, 21.719], [2.515, 9.053, 19.306], [4.142, 5.6, 21.914], [8.268, 9.512, 18.654], [2.553, 6.637, 20.148], [7.086, 4.516, 16.556], [0.464, 0.901, 18.618], [3.871, 2.61, 12.752], [9.629, 5.571, 19.147], [5.092, 0.471, 16.309], [3.745, 5.944, 17.742], [6.364, 10.154, 16.436], [0.998, 0.181, 15.116], [2.4, 7.339, 11.161], [3.432, 3.038, 17.05], [3.093, 8.276, 16.637], [2.834, 3.987, 19.328], [9.382, 4.736, 14.084], [9.04, 3.475, 14.842], [8.997, 8.474, 16.139], [1.892, 1.269, 14.461]]}, "structure_after_r2SCAN": {"cell_angstrom": [10.5, 10.5, 29.0], "elements": "O O O O Si O O Si Si Si O O Si O O O O Si Si O O O O O Si Si O Si O O O O O Si Si Si O Si Si Si Si O O O O O O Si O O O O O O O O O O Si Si Si O O Si O O Si O O O Si O O O Hf O O Hf O O O Hf O O Hf O Hf Hf O O O O Hf Hf Hf O O O Hf Hf O O O O O O O Hf Hf Hf Hf O O Hf Hf O O O O Hf O O Hf Hf O Hf O Hf O O O Hf O O O O O O Hf O O O O O Ra Ra O Be Be O O Be O O Ra O Be O Ra O", "tags": "0100101111100111011011101001101010000000011100100110101000010000011011102121121212222122211211122112222222111111122211111211211212121212222212111111111111111111", "positions_angstrom": [[6.782, 2.084, 7.505], [9.971, 7.904, 10.441], [2.41, 1.189, 8.302], [6.141, 0.869, 5.265], [0.778, 7.168, 11.158], [6.708, 7.78, 6.533], [5.064, 8.982, 10.072], [10.326, 0.722, 11.518], [10.01, 4.948, 9.723], [5.133, 10.449, 10.774], [10.385, 4.624, 12.892], [4.824, 8.987, 5.386], [7.979, 6.825, 6.952], [1.767, 3.323, 11.494], [4.93, 6.249, 9.639], [0.687, 5.683, 10.575], [10.348, 5.186, 8.187], [2.368, 0.394, 9.715], [8.546, 7.268, 9.864], [9.706, 1.882, 7.907], [1.176, 0.861, 10.656], [0.543, 7.543, 12.759], [8.615, 5.665, 10.08], [5.014, 4.557, 7.702], [3.302, 3.716, 11.667], [10.426, 5.354, 6.571], [1.465, 5.712, 6.12], [0.211, 3.443, 11.854], [2.169, 9.343, 9.302], [2.702, 5.34, 8.397], [9.965, 3.495, 10.39], [10.083, 3.88, 6.015], [10.198, 2.026, 12.476], [9.359, 0.531, 8.742], [7.016, 2.098, 5.892], [4.957, 0.007, 5.993], [5.346, 5.989, 5.443], [6.513, 0.741, 8.362], [1.21, 9.049, 8.025], [5.143, 7.518, 6.053], [9.977, 2.309, 6.361], [7.148, 7.648, 10.57], [10.347, 9.956, 12.504], [2.467, 9.653, 12.742], [9.336, 6.486, 6.076], [7.905, 10.429, 8.38], [3.657, 0.659, 10.621], [2.366, 6.455, 7.27], [0.948, 1.643, 6.026], [5.306, 10.476, 12.362], [3.389, 5.188, 12.282], [7.331, 5.355, 7.141], [4.928, 7.296, 12.04], [8.602, 1.874, 5.552], [3.996, 3.77, 10.169], [1.222, 7.476, 7.816], [6.362, 3.542, 5.492], [3.753, 7.246, 6.916], [2.174, 0.802, 6.706], [5.516, 7.489, 10.535], [5.979, 4.816, 6.422], [10.334, 9.829, 8.301], [5.356, 10.391, 7.591], [4.13, 4.898, 9.018], [1.809, 9.721, 6.678], [6.084, 0.937, 9.901], [3.418, 6.811, 12.363], [3.577, 0.885, 5.886], [9.216, 0.689, 10.352], [2.873, 7.11, 13.843], [1.041, 9.083, 13.217], [8.545, 7.534, 8.271], [7.618, 5.776, 22.022], [10.388, 0.797, 16.019], [2.366, 6.896, 22.319], [9.337, 7.072, 20.105], [0.507, 8.603, 17.93], [9.368, 1.644, 22.32], [7.511, 7.112, 17.781], [7.616, 8.303, 21.83], [0.945, 9.177, 14.815], [4.116, 4.312, 23.419], [4.108, 3.055, 21.836], [5.867, 8.268, 23.782], [2.366, 1.647, 22.32], [4.484, 0.764, 17.911], [5.868, 6.894, 22.314], [4.116, 9.561, 23.417], [2.369, 5.462, 23.849], [0.698, 3.308, 17.181], [9.764, 6.107, 14.816], [0.614, 8.302, 21.833], [7.417, 7.94, 19.487], [6.704, 0.346, 18.393], [4.15, 2.575, 19.066], [5.87, 5.46, 23.843], [0.615, 3.053, 21.838], [1.696, 6.21, 16.255], [4.237, 5.652, 19.75], [5.868, 1.644, 22.319], [9.368, 3.017, 23.791], [2.364, 8.269, 23.788], [5.867, 0.208, 23.846], [2.368, 0.21, 23.847], [4.116, 0.53, 22.027], [7.616, 3.052, 21.835], [5.856, 6.77, 20.228], [0.302, 2.644, 15.41], [7.623, 3.111, 19.744], [1.971, 4.799, 17.756], [1.22, 5.935, 14.444], [5.704, 9.256, 19.37], [5.097, 4.327, 15.003], [0.617, 9.558, 23.418], [7.618, 9.557, 23.416], [9.368, 0.207, 23.847], [1.854, 4.005, 14.697], [4.443, 1.11, 15.08], [0.538, 5.833, 18.748], [4.032, 10.069, 20.101], [9.061, 1.832, 20.213], [7.618, 0.528, 22.029], [3.71, 3.159, 15.168], [3.644, 0.695, 13.28], [9.366, 8.266, 23.785], [0.862, 7.727, 19.595], [5.551, 4.047, 19.381], [7.619, 4.31, 23.416], [5.75, 1.451, 20.119], [9.366, 5.46, 23.845], [7.293, 2.225, 17.972], [0.618, 4.309, 23.422], [2.864, 1.348, 20.083], [5.866, 3.02, 23.787], [8.584, 4.635, 19.095], [0.618, 0.526, 22.028], [0.619, 5.774, 22.029], [2.366, 3.019, 23.792], [9.369, 6.893, 22.316], [4.108, 8.304, 21.833], [2.498, 9.182, 19.436], [4.116, 5.778, 22.028], [8.257, 9.676, 18.761], [2.526, 6.756, 20.266], [7.16, 4.705, 16.62], [0.425, 0.878, 18.804], [3.869, 2.64, 12.754], [9.591, 5.715, 19.264], [5.073, 0.574, 16.419], [3.73, 6.069, 17.916], [6.346, 10.264, 16.531], [0.967, 0.193, 15.157], [2.407, 7.368, 11.156], [3.478, 3.207, 17.136], [3.18, 8.313, 16.761], [2.842, 4.098, 19.475], [9.434, 4.777, 14.149], [9.126, 3.523, 14.931], [8.936, 8.67, 16.198], [1.874, 1.265, 14.486]]}, "run_times": ["melt and quench of 2 cells with the learned potential PET-MAD, 64 runs (160 atoms): 2,158 to 6,108 s each on 4 vCPUs (AMD EPYC, Intel Xeon).", "r²SCAN relaxation, 128 runs (160 atoms): 242 to 1,417 s each on 16 vCPUs (AMD EPYC, Intel Xeon).", "HSE06 single point, 4 runs (160 atoms): 644 to 973 s each on 16 vCPUs (AMD EPYC, Intel Xeon)."]}